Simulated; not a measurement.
{"material": "amorphous SiO₂/largely crystalline HfO₂ with an oxide layer of 50% Ca and 50% Ta", "family": "dipole layers between amorphous silica and largely crystalline hafnia", "design": {"dopant": "Ta", "codopant": "Ca", "share": 50}, "added_cations_1e14_per_cm2": {"Ca": 3.63, "Ta": 3.63}, "method": "Learned potentials made this structure. NEP89 quenched the two films, and PET-MAD relaxed them, and then, with every mass set to 25 u, melted the middle of the stack at 5000 K, held it at 3200 K for 4.5 ps, cooled it to 1400 K in 9 ps and then to 100 K, and relaxed it. r²SCAN at 500 eV (PAW, Γ point, dipole correction) then relaxed it for up to 12 steps, towards 0.12 eV/Å. Atoms tagged 0 stayed where the potentials put them, and those tagged 2 moved as one body. The undoped stacks' and crystalline oxides' values were calculated beforehand in the DFT code, with the same PAW files. A threshold shift is the vacuum step of a blank, which is the same stack with a layer of HfO₂, less this stack's.", "check_against_measurements": "This method missed its check: for six elements, differences between mean shifts were 0.32 V off, where 0.25 was allowed and predicting no change gives 0.44. That supports a large change's direction, and not its size. The other quantities are unchecked. No measured shift was compared for Ca.", "limits": "There is no silicon channel, gate metal or fixed charge, and the layer was put at the interface by hand. The potentials have no explicit long-range electrostatics. PET-MAD's energies favour large dipoles more than r²SCAN's do, so it probably exaggerates differences between layers. The slab's free faces can set its gap. The melt's height is fixed by an assumed volume for each oxide, which the added thickness mostly repeats.", "note": "This is one small glass. Its step scatters from glass to glass by 0.6 to 1.2 V, depending on the layer, so only the mean of many is a prediction. A state's shares are as the DFT code divides it among the atoms, and another division would give other shares.", "zero_of_the_shifts": "The blank only adds HfO₂ to HfO₂, which should shift nothing, yet its vacuum step lies 0.26 ± 0.05 V from that of the stack with no layer, for an unknown cause. So the zero of these shifts is unsure by about that much, and those from the blank were mostly more negative than the measured ones.", "threshold_shift_of_all_cells_V": {"mean": -0.554, "standard_error": 0.076, "cells": 128, "mean_from_the_stack_with_no_layer": -0.289}, "r2SCAN": {"vacuum_step_hafnia_less_silica_eV": -1.51, "slab_gap_eV": 3.803, "highest_filled_state_shares": {"O": 0.94, "Si": 0.03, "Hf": 0.0, "Ca": 0.02, "Ta": 0.0}, "lowest_empty_state_shares": {"O": 0.35, "Si": 0.0, "Hf": 0.32, "Ca": 0.01, "Ta": 0.32}, "threshold_shift_V": -0.418, "largest_force_left_eV_per_angstrom": 0.137, "dopants": {"Ca": {"effective_coordination_number": 4.15, "oxygen_bond_angstrom": 2.313, "share_of_its_oxygens_on_Si": 0.62, "share_of_its_oxygens_on_Hf": 0.31}, "Ta": {"effective_coordination_number": 4.66, "oxygen_bond_angstrom": 1.92, "share_of_its_oxygens_on_Si": 0.15, "share_of_its_oxygens_on_Hf": 0.75}}, "Si_O_Si_bridges": 43, "oxygens_on_one_Si": 10, "O_O_bonds": 0}, "structure_from_the_learned_potentials": {"cell_angstrom": [10.5, 10.5, 29.0], "elements": "O O O O Si O O Si Si Si O O Si O O O O Si Si O O O O O Si Si O Si O O O O O Si Si Si O Si Si Si Si O O O O O O Si O O O O O O O O O O Si Si Si O O Si O O Si O O O Si O O O O O Hf O O Hf O O O O Hf O O O O O O O Hf O Hf O Hf O O Hf O O Hf Hf Hf Hf O Hf Hf O O Hf O O Hf O O O O O O Hf Hf O Hf O O O O O Hf Hf Hf O O Hf O Hf O O Hf O O O Ca O Ca O Ta O Ta O Ca O O O O Ca O O Ta O Ta O O O", "tags": "1011010000011000100100010110010101111111100011011001010111101110100100012111122221221221111122111222111211122112121221212111211212122222122112221111111111111111111111", "positions_angstrom": [[1.753, 6.182, 10.791], [8.428, 9.501, 7.307], [1.12, 2.539, 9.566], [8.712, 5.386, 12.416], [6.46, 1.243, 5.831], [8.022, 7.351, 15.866], [7.334, 5.438, 5.548], [0.918, 10.482, 6.345], [5.293, 10.36, 8.075], [8.407, 6.592, 6.006], [3.147, 2.494, 5.914], [6.562, 6.508, 11.444], [8.381, 8.413, 14.725], [2.041, 4.934, 5.884], [6.105, 4.55, 7.797], [6.341, 0.931, 7.423], [5.066, 10.361, 9.65], [0.314, 2.493, 8.158], [7.405, 8.448, 8.003], [1.646, 10.171, 10.023], [0.814, 1.424, 7.067], [8.409, 8.034, 5.176], [5.873, 8.886, 7.614], [4.699, 5.373, 9.914], [0.693, 5.272, 6.752], [4.879, 9.56, 11.022], [6.336, 2.14, 12.104], [3.574, 0.929, 5.959], [9.287, 2.164, 8.551], [5.48, 2.898, 9.714], [3.861, 0.274, 7.435], [3.63, 10.313, 11.751], [2.281, 0.068, 5.447], [0.546, 9.381, 9.12], [4.823, 6.069, 14.1], [9.248, 4.556, 11.128], [8.138, 7.759, 13.207], [0.718, 6.36, 9.598], [8.981, 1.078, 9.669], [7.452, 6.322, 12.782], [2.012, 10.418, 11.621], [7.872, 6.982, 7.498], [10.147, 10.115, 5.396], [5.003, 0.852, 5.161], [6.084, 9.895, 12.055], [0.191, 7.918, 9.65], [0.218, 3.897, 7.416], [6.778, 2.507, 10.636], [1.706, 1.565, 11.944], [9.927, 5.966, 5.981], [1.153, 6.205, 7.979], [4.499, 7.983, 10.802], [7.592, 0.254, 5.17], [1.262, 9.378, 12.532], [3.555, 4.084, 7.924], [7.427, 1.11, 10.018], [4.202, 6.006, 12.491], [7.986, 3.634, 10.624], [0.561, 2.308, 11.082], [6.264, 4.364, 6.166], [4.971, 6.447, 11.08], [9.618, 10.138, 9.407], [9.852, 5.44, 9.918], [4.898, 4.13, 8.838], [9.728, 1.39, 11.094], [6.743, 2.852, 5.716], [3.355, 4.049, 6.299], [0.054, 3.701, 11.74], [0.94, 9.397, 7.549], [4.732, 4.597, 5.61], [8.635, 9.6, 5.698], [7.449, 8.492, 9.587], [4.482, 9.495, 22.024], [3.024, 7.68, 20.105], [10.45, 4.067, 16.418], [8.519, 4.104, 20.11], [7.7, 0.703, 16.346], [7.251, 0.749, 23.784], [1.953, 9.494, 21.818], [0.711, 2.496, 23.406], [7.251, 7.751, 23.795], [8.394, 0.71, 20.176], [7.251, 4.244, 23.79], [4.808, 4.25, 23.832], [4.093, 9.129, 16.022], [4.808, 7.744, 23.835], [4.486, 2.498, 22.019], [4.863, 0.639, 16.767], [9.979, 8.738, 14.829], [10.181, 2.447, 18.416], [2.125, 1.955, 18.124], [0.427, 0.314, 20.033], [5.956, 2.496, 23.412], [9.73, 9.495, 22.027], [4.459, 4.844, 18.668], [2.121, 8.383, 15.902], [7.142, 2.263, 19.625], [4.809, 0.748, 23.835], [7.202, 6.004, 21.835], [5.955, 9.495, 23.416], [9.645, 0.919, 16.059], [3.185, 5.603, 17.287], [0.705, 2.133, 16.628], [0.706, 5.996, 23.408], [1.143, 2.176, 19.867], [9.337, 9.511, 19.453], [3.193, 9.812, 18.048], [3.368, 7.746, 22.304], [5.95, 5.997, 23.416], [8.111, 9.62, 17.783], [1.578, 5.803, 14.496], [8.615, 7.748, 22.317], [0.343, 9.49, 17.887], [7.201, 9.497, 21.831], [7.254, 5.72, 19.81], [4.485, 5.998, 22.016], [10.063, 4.25, 23.837], [8.299, 5.805, 18.091], [2.004, 7.749, 23.782], [1.676, 0.571, 15.673], [9.731, 5.999, 22.023], [1.594, 6.23, 19.763], [7.246, 7.733, 17.629], [5.633, 8.509, 16.999], [3.371, 4.247, 22.3], [8.158, 7.8, 19.854], [4.594, 10.066, 14.382], [1.958, 2.498, 21.818], [5.8, 6.446, 18.648], [2.004, 4.243, 23.775], [1.97, 9.419, 19.629], [3.373, 0.746, 22.301], [8.619, 4.248, 22.315], [10.064, 0.747, 23.835], [9.734, 2.5, 22.023], [0.71, 9.494, 23.408], [0.45, 7.96, 19.903], [8.621, 0.747, 22.312], [2.004, 0.744, 23.772], [3.192, 4.68, 20.11], [9.807, 4.485, 18.352], [1.955, 6.002, 21.822], [10.062, 7.744, 23.839], [7.206, 2.502, 21.829], [4.764, 2.836, 15.707], [2.18, 3.345, 15.692], [2.034, 7.31, 12.764], [6.57, 1.636, 14.859], [4.057, 1.127, 18.384], [5.532, 1.1, 19.529], [1.695, 5.142, 16.19], [7.46, 2.19, 17.679], [2.682, 3.767, 13.37], [7.569, 9.778, 14.827], [2.958, 0.792, 20.175], [6.455, 5.849, 13.947], [0.722, 5.947, 17.853], [8.2, 9.232, 11.35], [6.034, 4.084, 19.764], [4.347, 7.444, 14.725], [5.519, 0.904, 13.453], [4.226, 4.746, 14.74], [0.708, 9.532, 16.038], [4.138, 2.095, 13.632], [4.428, 3.019, 17.895], [0.66, 4.334, 19.878]]}, "structure_after_r2SCAN": {"cell_angstrom": [10.5, 10.5, 29.0], "elements": "O O O O Si O O Si Si Si O O Si O O O O Si Si O O O O O Si Si O Si O O O O O Si Si Si O Si Si Si Si O O O O O O Si O O O O O O O O O O Si Si Si O O Si O O Si O O O Si O O O O O Hf O O Hf O O O O Hf O O O O O O O Hf O Hf O Hf O O Hf O O Hf Hf Hf Hf O Hf Hf O O Hf O O Hf O O O O O O Hf Hf O Hf O O O O O Hf Hf Hf O O Hf O Hf O O Hf O O O Ca O Ca O Ta O Ta O Ca O O O O Ca O O Ta O Ta O O O", "tags": "1011010000011000100100010110010101111111100011011001010111101110100100012111122221221221111122111222111211122112121221212111211212122222122112221111111111111111111111", "positions_angstrom": [[1.765, 6.197, 10.787], [8.428, 9.501, 7.307], [1.125, 2.516, 9.564], [8.644, 5.26, 12.412], [6.46, 1.243, 5.831], [8.07, 7.09, 15.741], [7.334, 5.438, 5.548], [0.918, 10.482, 6.345], [5.293, 10.36, 8.075], [8.407, 6.592, 6.006], [3.147, 2.494, 5.914], [6.47, 6.347, 11.389], [8.316, 8.194, 14.613], [2.041, 4.934, 5.884], [6.105, 4.55, 7.797], [6.341, 0.931, 7.423], [5.052, 10.284, 9.641], [0.314, 2.493, 8.158], [7.405, 8.448, 8.003], [1.658, 10.139, 10.045], [0.814, 1.424, 7.067], [8.409, 8.034, 5.176], [5.873, 8.886, 7.614], [4.61, 5.374, 9.854], [0.693, 5.272, 6.752], [4.884, 9.499, 11.023], [6.264, 2.125, 12.057], [3.574, 0.929, 5.959], [9.287, 2.164, 8.551], [5.466, 2.888, 9.695], [3.861, 0.274, 7.435], [3.683, 10.377, 11.726], [2.281, 0.068, 5.447], [0.553, 9.37, 9.124], [4.742, 5.95, 14.042], [9.237, 4.51, 11.102], [8.02, 7.629, 13.086], [0.724, 6.358, 9.602], [8.981, 1.068, 9.663], [7.363, 6.18, 12.715], [2.051, 10.413, 11.63], [7.872, 6.982, 7.498], [10.147, 10.115, 5.396], [5.003, 0.852, 5.161], [6.113, 9.836, 12.015], [0.179, 7.911, 9.647], [0.218, 3.897, 7.416], [6.765, 2.479, 10.604], [1.712, 1.552, 11.951], [9.927, 5.966, 5.981], [1.153, 6.205, 7.979], [4.431, 7.922, 10.93], [7.592, 0.254, 5.17], [1.349, 9.376, 12.575], [3.555, 4.084, 7.924], [7.425, 1.081, 10.005], [4.146, 5.725, 12.452], [7.983, 3.59, 10.575], [0.564, 2.284, 11.079], [6.264, 4.364, 6.166], [4.87, 6.349, 11.086], [9.629, 10.132, 9.397], [9.85, 5.439, 9.932], [4.898, 4.13, 8.838], [9.732, 1.366, 11.092], [6.743, 2.852, 5.716], [3.355, 4.049, 6.299], [0.042, 3.673, 11.721], [0.94, 9.397, 7.549], [4.732, 4.597, 5.61], [8.635, 9.6, 5.698], [7.44, 8.475, 9.587], [4.154, 9.183, 21.77], [2.736, 7.393, 19.851], [10.067, 3.819, 16.17], [8.177, 3.802, 19.87], [7.567, 0.402, 16.258], [6.923, 0.437, 23.529], [1.625, 9.181, 21.563], [0.383, 2.183, 23.152], [6.923, 7.439, 23.541], [8.108, 0.417, 19.92], [6.923, 3.932, 23.535], [4.48, 3.937, 23.578], [3.992, 8.967, 15.827], [4.48, 7.431, 23.58], [4.158, 2.185, 21.764], [4.946, 0.358, 16.664], [9.893, 8.581, 14.571], [9.938, 2.153, 18.161], [1.906, 1.711, 17.89], [0.18, 0.039, 19.794], [5.628, 2.184, 23.158], [9.402, 9.183, 21.772], [4.103, 4.55, 18.468], [2.021, 8.241, 15.62], [6.884, 1.994, 19.422], [4.481, 0.436, 23.58], [6.874, 5.692, 21.58], [5.627, 9.183, 23.161], [9.498, 0.617, 15.91], [2.507, 5.472, 17.524], [0.508, 1.943, 16.402], [0.378, 5.684, 23.154], [0.888, 1.905, 19.609], [9.149, 9.195, 19.257], [3.031, 9.602, 17.751], [3.04, 7.434, 22.049], [5.622, 5.684, 23.161], [7.917, 9.304, 17.618], [1.339, 5.708, 14.427], [8.287, 7.435, 22.063], [0.226, 9.24, 17.641], [6.873, 9.185, 21.576], [6.851, 5.413, 19.577], [4.157, 5.686, 21.761], [9.735, 3.937, 23.582], [7.8, 5.391, 17.795], [1.676, 7.437, 23.527], [1.54, 0.451, 15.447], [9.403, 5.687, 21.768], [1.306, 5.912, 19.405], [7.078, 7.402, 17.422], [5.473, 8.08, 16.678], [3.043, 3.935, 22.046], [7.905, 7.442, 19.598], [4.514, 9.995, 14.256], [1.63, 2.186, 21.563], [5.408, 6.154, 18.459], [1.676, 3.931, 23.52], [1.759, 9.139, 19.357], [3.045, 0.434, 22.046], [8.291, 3.936, 22.061], [9.736, 0.435, 23.581], [9.406, 2.187, 21.768], [0.382, 9.181, 23.153], [0.197, 7.709, 19.631], [8.293, 0.435, 22.058], [1.676, 0.432, 23.517], [2.87, 4.248, 19.914], [9.384, 4.158, 18.111], [1.627, 5.69, 21.568], [9.734, 7.432, 23.585], [6.878, 2.19, 21.574], [5.375, 2.945, 15.659], [1.891, 3.314, 15.611], [2.064, 7.284, 12.838], [6.689, 1.418, 14.685], [3.853, 0.913, 18.096], [5.233, 0.925, 19.339], [1.209, 5.015, 16.096], [7.217, 2.062, 17.44], [2.691, 3.662, 13.476], [7.421, 9.492, 14.8], [2.712, 0.5, 19.898], [6.376, 5.721, 13.907], [0.079, 5.775, 17.635], [8.24, 9.194, 11.33], [5.668, 3.776, 19.555], [4.173, 7.389, 14.383], [5.462, 0.834, 13.372], [4.195, 4.739, 14.918], [0.599, 9.386, 15.797], [4.224, 2.131, 13.782], [4.171, 2.811, 17.533], [0.333, 4.067, 19.568]]}, "run_times": ["melt and quench of 2 cells with the learned potential PET-MAD, 64 runs (166 atoms): 2,098 to 5,606 s each on 4 vCPUs (AMD EPYC, Intel Xeon).", "r²SCAN relaxation, 128 runs (166 atoms): 123 to 838 s each on 16 vCPUs (AMD EPYC, Intel Xeon).", "HSE06 single point, 4 runs (166 atoms): 647 to 908 s each on 16 vCPUs (AMD EPYC, Intel Xeon)."]}